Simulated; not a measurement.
{"formula": "BaCaPdO3", "space_group": "C2/m", "property": "dielectric response", "method": {"name": "r²SCAN perturbation theory, at 0 K", "program": "dft", "known_error": "In our tests against measurements, in r²SCAN, electronic permittivities over 5, in transition metals' compounds, were typically 16% too high (12 crystals), and static ones under 20 in those compounds were 13% off (10, mostly measured at room temperature)."}, "notes": ["In our tests on crystals that have gaps under 1.5 eV and no Pb or Bi, the electronic permittivity was up to 40% off.", "The indices and the reflectance, at normal incidence, hold well below the gap and above the vibrations, and the polarisability is by Clausius and Mossotti's relation. A single permittivity is a mean over directions, and the single index and the reflectance follow from the mean electronic permittivity. The principal indices are listed lowest first, and the birefringence is their spread.", "Tensors have x along a and y in the plane of a and b, and a Born tensor is that of the atom at its site's listed position, with a row for each direction of the field. An element's sites are numbered in the structure's order.", "The listed frequencies are harmonic, at Γ and transverse, with each degenerate set given once. Stability away from Γ wasn't calculated."], "caution": "Some of these results are doubtful; see the notes after them.", "structure": {"cell": {"a": 13.2, "b": 3.978, "c": 7.231, "beta": 105.56}, "sites": [["Ba", "4i", 0.1445, 0, 0.0769], ["Ca", "4i", 0.1488, 0, 0.5691], ["Pd", "4i", 0.4978, 0, 0.7292], ["O", "4i", 0, 0, 0.2966], ["O", "4i", 0.3356, 0, 0.6475], ["O", "4i", 0.3425, 0, 0.1942]], "relaxed_in": "r²SCAN", "starting_structure": "a calculated one from the Alexandria database"}, "values": {"static_permittivity": 16.4, "electronic_permittivity": 5.57, "ionic_permittivity": 10.8, "refractive_index": 2.36, "principal_refractive_indices": [2.158, 2.366, 2.539], "birefringence": 0.38, "reflectance_below_the_gap": 0.164, "electronic_polarisability_Å3_per_formula_unit": 13.2, "static_permittivity_tensor": [[14.5, 0, -0.7], [0, 18.6, 0], [-0.7, 0, 16.0]], "electronic_permittivity_tensor": [[5.53, 0, 0.24], [0, 6.44, 0], [0.24, 0, 4.73]], "born_charges_e": [{"site": "Ba", "mean": 2.82, "tensor": [[3.02, 0, 0.01], [0, 2.57, 0], [0.02, 0, 2.86]]}, {"site": "Ca", "mean": 2.6, "tensor": [[2.81, 0, 0.08], [0, 2.36, 0], [0.1, 0, 2.65]]}, {"site": "Pd", "mean": 1.53, "tensor": [[2.15, 0, 0.77], [0, 2.81, 0], [0.77, 0, -0.38]]}, {"site": "O1", "mean": -2.35, "tensor": [[-1.42, 0, 0], [0, -4.27, 0], [0, 0, -1.36]]}, {"site": "O2", "mean": -2.29, "tensor": [[-3.19, 0, -0.33], [0, -1.79, 0], [-0.47, 0, -1.9]]}, {"site": "O3", "mean": -2.31, "tensor": [[-3.36, 0, -0.52], [0, -1.69, 0], [-0.41, 0, -1.87]]}], "infrared_active_frequencies_cm-1": [98, 113, 131, 136, 187, 207, 231, 265, 269, 276, 301, 324, 459, 534, 624], "permittivity_that_each_adds": [0.1, 2.22, 0.45, 2.93, 0.21, 0.34, 0.8, 0.03, 0.7, 0.71, 0.44, 0.17, 1.05, 0.1, 0.57], "other_optical_frequencies_cm-1": [80, 96, 98, 102, 127, 134, 151, 162, 214, 241, 253, 258, 296, 325, 347, 498, 543, 616], "highest_polar_longitudinal_frequency_cm-1": 710}, "ground_state": {"method": "r²SCAN", "program": "dft", "energy_above_hull_meV_per_atom": 50, "magnetic_order": "none"}, "notes_on_the_results": {"notes": ["The k-mesh may be coarse for the vibrations. It wasn't refined further, since a small error in their forces would change the static permittivity by under 4%.", "The least direct gap is only 1.05 eV in r²SCAN, whose gaps are usually too narrow, so the electronic permittivity and the figures that grow with it may be too large. In our tests r²SCAN's ε∞ was 7% above measurement in GaAs, but 29% in Cu₂O, whose band edge has d states.", "Of the 10.8 that the ions add to the mean permittivity, 2.93 comes from the vibration at 136 cm⁻¹ (kinetic energy 55% Ca, 28% Pd and 11% O), 2.22 from that at 113 cm⁻¹ (50% Pd, 28% Ba and 13% O) and 1.05 from that at 459 cm⁻¹ (87% O and 12% Pd). The polar vibrations' mean frequency, weighted by what each adds and taken over inverse squares, is 160 cm⁻¹.", "The lowest optical vibration's kinetic energy is 89% Ba, and the highest one's 86% O and 14% Pd.", "The structure's symmetry forbids piezoelectricity.", "The remaining notes are on the crystal's structure and ground state.", "In our tests on compounds of Rh, Ir, Pd, Pt or Au with oxygen or a halogen, so narrow a gap in r²SCAN was typically 45 to 65% narrower than HSE06's, which may itself be too wide."]}, "run_times": {"this_property": ["r²SCAN DFPT Γ-point phonons, permittivity and Born charges with their ground state (12 atoms, 128 k-points, further k-points of its own for the field's response): 92 s on 16 vCPUs (AMD EPYC)."]}}